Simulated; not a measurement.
{"formula": "Ba3Mg2", "space_group": "P4/mmm", "property": "plasma frequency and Fermi velocity", "method": {"name": "r²SCAN", "program": "The DFT code and BoltzTraP2 26.3.1", "known_error": "In our tests on 28 metals, its plasma frequencies missed the measured ones by 13% in the median and were mostly too high, most of all in the magnets Fe and FeSn, at 1.7 and 2.6 times the measured."}, "notes": ["BoltzTraP2 interpolated the bands from 144 irreducible k-points. The sums over the Fermi surface are at 300 K, without spin–orbit coupling. The plasma frequency is Drude's, unscreened. All electrons are taken to have one mean free path λ, which isn't calculated. Correlations that make electrons heavier are left out.", "These are the figures of the magnetic order that is given, and can change much with that order."], "caution": "The crystal's structure or ground state is in some doubt; see the notes after the results.", "structure": {"cell": {"a": 4.392, "c": 24.481}, "sites": [["Ba", "1a", 0, 0, 0], ["Ba", "1d", 0.5, 0.5, 0.5], ["Ba", "2g", 0, 0, 0.1788], ["Ba", "2g", 0, 0, 0.3556], ["Mg", "2h", 0.5, 0.5, 0.0883], ["Mg", "2h", 0.5, 0.5, 0.2676]], "relaxed_in": "r²SCAN", "starting_structure": "a calculated one from the Alexandria database"}, "values": {"plasma_frequency_eV": 2.78, "rms_fermi_velocity_1e5_m_per_s": 4.04, "resistivity_times_mean_free_path_1e-16_ohm_m2": 27.4, "lowest_plasma_frequency_eV": 1.96, "highest_plasma_frequency_eV": 3.12, "resistivity_times_mean_free_path_along_best_axis_1e-16_ohm_m2": 21.4, "resistivity_times_mean_free_path_along_worst_axis_1e-16_ohm_m2": 63.2}, "ground_state": {"method": "r²SCAN", "program": "dft", "energy_above_hull_meV_per_atom": 16, "magnetic_order": "ferromagnetic", "kind_of_order_is_decided_in_this_method": false}, "notes_on_the_results": {"notes": ["The plasma frequency is 3.12 eV in the ab plane and 1.96 along c, with a root mean square of 2.78.", "The resistivity times λ is 21.4 × 10⁻¹⁶ Ω m² in the ab plane and 63.2 along c, with a harmonic mean of 27.4.", "The mean plasma frequency is 1.85 eV for the majority spin and 2.08 eV for the minority spin, which add in squares. In these sums the two spins have 0.35 and 0.50 states per eV and atom, with root-mean-square velocities of 4.20 and 3.93 × 10⁵ m/s. With one relaxation time, the current's spin polarisation is 11%, in favour of the minority spin.", "The remaining notes are on the crystal's structure and ground state.", "The magnetic order is undecided, since no order with opposed spins was tried. DFT often gives a metal weak moments that the real one lacks, so this one's may not be real."]}, "run_times": {"this_property": ["r²SCAN single point with band energies, 5 runs (10 atoms, 196 k-points, spin-polarised): from 27 s (bands at 30 k-points) to 89 s (bands at 320 k-points) on 16 vCPUs (AMD EPYC), summing to 4.1 min.", "BoltzTraP2, band interpolation and Boltzmann transport, 3 runs (10 atoms, 21 bands): from 4 s (30 irreducible k-points) to 5 s (144 irreducible k-points) on 4 vCPUs (AMD EPYC), summing to 14 s.", "Together these used 67 vCPU-minutes."]}}